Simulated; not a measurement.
{"formula": "Na2Cu(CO3)(SO4)", "space_group": "P2_1/m", "property": "electric field gradients and quadrupole couplings", "method": {"name": "r²SCAN+U (U = 3 eV on Cu)", "program": "dft", "known_error": "In our tests on 74 crystals, none a known magnet or with a U, 83 quadrupole couplings lay typically 10% from the measured ones, but small ones can be far off, and in four salts with nearly degenerate d orbitals Fe's Mössbauer splittings were mostly 1.6 to 3 times too large."}, "notes": ["The gradients are for atoms at rest. Vzz is the tensor's principal value of largest size. A coupling is the size of eQVzz/h, for the isotope's tabulated quadrupole moment Q (Stone, IAEA, INDC(NDS)-0833, 2021). A site's number counts its element's sites in the structure's order.", "The gradients are those of the magnetic state, whose order, uneven filling of the orbitals or slight distortion can give a site a gradient or an asymmetry that the structure's symmetry forbids. Where it makes a site's atoms differ, the largest is given. An NQR line leaves out the hyperfine field of that order, which would split it.", "The remaining notes are on the crystal's structure and ground state.", "In our tests on ten oxides and oxychlorides of divalent Cu, the gap in r²SCAN with a U missed measured ones by 0.4 eV on average, and was from 1.0 too narrow to 0.4 too wide.", "r²SCAN+U can choose the wrong magnetic order, or give one to a crystal that really has none."], "caution": "Some of these results are doubtful; see the notes after them.", "structure": {"cell": {"a": 5.011, "b": 7.123, "c": 8.569, "beta": 91.76}, "sites": [["Na", "4f", 0.2423, -0.0024, 0.2724], ["Cu", "2e", 0.7852, 0.25, 0.1415], ["C", "2e", 0.7262, 0.25, 0.4174], ["S", "2e", 0.2826, 0.25, 0.9089], ["O", "2e", 0.1605, 0.25, 0.066], ["O", "2e", 0.5293, 0.25, 0.3137], ["O", "2e", 0.5823, 0.25, 0.9366], ["O", "2e", 0.6937, 0.25, 0.5607], ["O", "2e", 0.9585, 0.25, 0.3537], ["O", "4f", 0.2051, 0.0803, 0.8225]], "relaxed_in": "r²SCAN+U (U = 3 eV on Cu)", "starting_structure": "a calculated one from the Materials Project"}, "values": {"sites": {"Na": {"Vzz_1e21_V_per_m2": 0.99, "asymmetry": 0.94, "isotope": "23Na", "quadrupole_coupling_size_MHz": 2.5, "highest_NQR_line_MHz": 1.42}, "Cu": {"Vzz_1e21_V_per_m2": -17.1, "asymmetry": 0.17, "Vzz_axis": "along b", "isotope": "63Cu", "quadrupole_coupling_size_MHz": 90.7, "highest_NQR_line_MHz": 45.6}, "C": {"Vzz_1e21_V_per_m2": 3.06, "asymmetry": 0.34}, "S": {"Vzz_1e21_V_per_m2": -2.29, "asymmetry": 0.84, "isotope": "33S", "quadrupole_coupling_size_MHz": 3.85, "highest_NQR_line_MHz": 2.14}, "O1": {"Vzz_1e21_V_per_m2": 14.0, "asymmetry": 0.23, "isotope": "17O", "quadrupole_coupling_size_MHz": 8.66, "highest_NQR_line_MHz": 2.57}, "O2": {"Vzz_1e21_V_per_m2": 10.4, "asymmetry": 0.02, "isotope": "17O", "quadrupole_coupling_size_MHz": 6.42, "highest_NQR_line_MHz": 1.93}, "O3": {"Vzz_1e21_V_per_m2": 14.4, "asymmetry": 0.32, "isotope": "17O", "quadrupole_coupling_size_MHz": 8.91, "highest_NQR_line_MHz": 2.62}, "O4": {"Vzz_1e21_V_per_m2": -12.2, "asymmetry": 0.79, "isotope": "17O", "quadrupole_coupling_size_MHz": 7.54, "highest_NQR_line_MHz": 2.06}, "O5": {"Vzz_1e21_V_per_m2": 9.98, "asymmetry": 0.01, "isotope": "17O", "quadrupole_coupling_size_MHz": 6.18, "highest_NQR_line_MHz": 1.85}, "O6": {"Vzz_1e21_V_per_m2": 13.3, "asymmetry": 0.07, "isotope": "17O", "quadrupole_coupling_size_MHz": 8.24, "highest_NQR_line_MHz": 2.47}}}, "ground_state": {"method": "r²SCAN+U", "program": "dft", "energy_above_hull_meV_per_atom": 35, "magnetic_order": "ferromagnetic", "kind_of_order_is_decided_in_this_method": false}, "notes_on_the_results": {"notes": ["By Löwdin's projections, Cu's d orbitals hold 9.33 electrons, and dxy + dx²−y² − (dxz + dyz)/2 − dz² is −0.61, with z along the axis of Vzz. These counts move charge from anions to cations, so they compare only between sites with like neighbours, and to about 0.03 electron. A positive imbalance makes Vzz more positive, but uneven p orbitals, which aren't counted, often outweigh it.", "Where the asymmetry is near 1, Vzz's sign and axis say little.", "The remaining notes are on the crystal's structure and ground state.", "The magnetic order is undecided, since the lowest states are too close to rank with confidence.", "The electrons with a U may settle in several states, and this is the lowest that a search found in this cell."]}, "run_times": {"this_property": ["r²SCAN+U single point with electric field gradients (24 atoms, 144 k-points, spin-polarised): 50 s on 16 vCPUs (Intel Xeon).", "r²SCAN+U single point (24 atoms, 144 k-points, spin-polarised): 40 s on 16 vCPUs (Intel Xeon).", "Together these used 24 vCPU-minutes."]}}